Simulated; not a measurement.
{"formula": "C12H20CoN6O8S2", "space_group": "C2/m", "property": "relaxed structure and formation energy", "method": {"name": "r²SCAN+rVV10", "program": "dft", "known_error": "On molecular and organic crystals with hydrogen in our tests, none with a Hubbard U, it put 14 formation energies 0.1 eV per atom below their measured enthalpies, and made volumes 5% too small, on average. Its competing phases and elements may have used any of our builds. Put on one zero, their energies agreed within 0.13 meV per atom in nine of ten, but about one magnetic run in fifty ended in another state."}, "notes": ["The hull is built from a list of measured and predicted phases of these elements, in the same method. Most of those were relaxed by a learned potential and then loosely by DFT, which in a few left the potential's cell as it was.", "In our tests the cohesive energies of 22 transition metals missed by 0.4 eV per atom on average, and a compound carries its elements' errors in proportion.", "The formation energy leaves out zero-point energy, which matters with so much hydrogen.", "The cohesive energy is relative to free atoms, and not to free molecules.", "An organic compound can lie far above the hull and still keep, since its bonds change only over high barriers.", "The groups are judged by their atoms' distances, and leave out bonds to metals.", "A label such as C1 counts that element's sites, in the structure's order.", "Our list of phases has no other structure of this formula, so none was compared.", "Without a U, the gap in r²SCAN+rVV10 of a compound with moments on an open d shell can be several times too narrow.", "r²SCAN+rVV10 can choose the wrong magnetic order, or give one to a crystal that really has none."], "caution": "Some of these results are doubtful; see the notes after them.", "values": {"formation_energy_eV_per_atom": -0.298, "energy_above_hull_meV_per_atom": 340, "cohesive_energy_eV_per_atom": 4.42, "band_gap_eV": 1.23, "gap_is_direct": false, "least_direct_gap_eV": 1.29, "density_g_per_cm3": 1.65, "volume_Å3_per_atom": 10.26, "magnetic_order": "ferromagnetic", "kind_of_order_is_decided_in_this_method": false, "net_moment_μB_per_formula_unit": 3.0, "covalent_groups_of_non_metals_per_formula_unit": {"C5H6N2O2": 2, "CNS": 2, "H2O": 4}, "dimensions_of_bonding": 0, "is_polar": false, "nearest_neighbours_Å": {"O–H": 0.98, "C–H": 1.08, "C–N": 1.18, "O–N": 1.29, "C–S": 1.63, "Co–N": 2.05}, "neighbours": {"Co": "2 N at 2.05 Å and 4 O at 2.11 Å [CoN₂O₄ octahedron, angles 86 to 94°]", "C1": "3 H at 1.09 Å and 1 C at 1.47 Å", "C2": "1 N at 1.36 Å and 2 C at 1.38 and 1.47 Å", "C3": "1 N at 1.18 Å and 1 S at 1.63 Å (N–C–S 180°)", "C4, C5 and C6": "1 H at 1.08 to 1.09 Å, 1 N at 1.35 Å and 1 C at 1.37 to 1.38 Å (N–C–C 119 to 121°)", "O1 and O2": "1 N at 1.29 to 1.30 Å", "O3": "2 H at 0.98 Å (107° apart) and 1 Co at 2.11 Å", "N1": "1 C at 1.18 Å and 1 Co at 2.05 Å (C–N–Co 167°)", "N2 and N3": "1 O at 1.29 to 1.30 Å and 2 C at 1.35 to 1.36 Å", "H1, H2, H3, H4 and H7": "1 C at 1.08 to 1.09 Å", "H5": "1 O at 0.98 Å, facing 1 O at 1.72 Å (O–H···O 172°)", "H6": "1 O at 0.98 Å, facing 1 O at 1.79 Å (O–H···O 159°)", "S": "1 C at 1.63 Å"}, "lowest_mixture_of_other_formulas": [{"formula": "NH4CH2O2N", "space_group": "Ibam", "share_of_atoms": 0.561, "formation_energy_eV_per_atom": -0.731, "structure_is_from": "the Materials Project"}, {"formula": "NH4HCO3", "space_group": "Pccn", "share_of_atoms": 0.204, "formation_energy_eV_per_atom": -0.965, "structure_is_from": "the Materials Project"}, {"formula": "C", "share_of_atoms": 0.173}, {"formula": "CoS2", "space_group": "Pa-3", "share_of_atoms": 0.061, "formation_energy_eV_per_atom": -0.504, "structure_is_from": "the Materials Project"}], "energy_above_that_mixture_meV_per_atom": 340}, "structure": {"cell": {"a": 16.73, "b": 6.512, "c": 9.972, "beta": 112.3}, "sites": [["Co", "2a", 0, 0, 0], ["C", "4i", 0.1047, 0, 0.4606], ["C", "4i", 0.1845, 0, 0.5921], ["C", "4i", 0.2049, 0, 0.179], ["C", "4i", 0.2466, 0, 0.847], ["C", "4i", 0.2665, 0, 0.5912], ["C", "4i", 0.3278, 0, 0.8448], ["O", "4i", 0.0993, 0, 0.7257], ["O", "4i", 0.4138, 0, 0.7098], ["O", "8j", 0.0314, 0.2339, 0.8825], ["N", "4i", 0.1288, 0, 0.1295], ["N", "4i", 0.1757, 0, 0.7227], ["N", "4i", 0.3374, 0, 0.716], ["H", "4i", 0.1193, 0, 0.3632], ["H", "4i", 0.2357, 0, 0.947], ["H", "4i", 0.2793, 0, 0.4924], ["H", "4i", 0.3856, 0, 0.9425], ["H", "8j", 0.0151, 0.32, 0.1838], ["H", "8j", 0.0639, 0.1794, 0.8269], ["H", "8j", 0.0656, 0.1345, 0.4607], ["S", "4i", 0.3099, 0, 0.246]], "relaxed_in": "r²SCAN+rVV10", "before_relaxation": {"source": "a measured one from the Crystallography Open Database", "space_group": "C2/m", "cell": {"a": 16.982, "b": 6.762, "c": 10.12, "beta": 111.72}, "sites": [["Co", "2a", 0, 0, 0], ["C", "4i", 0.1124, 0, 0.4696], ["C", "4i", 0.1882, 0, 0.6034], ["C", "4i", 0.2019, 0, 0.1815], ["C", "4i", 0.2419, 0, 0.8517], ["C", "4i", 0.2699, 0, 0.6087], ["C", "4i", 0.3228, 0, 0.8551], ["O", "4i", 0.0982, 0, 0.726], ["O", "4i", 0.4136, 0, 0.7315], ["O", "8j", 0.0291, 0.2257, 0.8813], ["N", "4i", 0.1292, 0, 0.1275], ["N", "4i", 0.1751, 0, 0.7279], ["N", "4i", 0.336, 0, 0.7325], ["H", "4i", 0.1247, 0, 0.389], ["H", "4i", 0.2327, 0, 0.9367], ["H", "4i", 0.2797, 0, 0.5241], ["H", "4i", 0.3685, 0, 0.9416], ["H", "8j", 0.0132, 0.2956, 0.1718], ["H", "8j", 0.0555, 0.1845, 0.83], ["H", "8j", 0.0798, 0.1143, 0.4738], ["S", "4i", 0.3051, 0, 0.2572]]}}, "measured": ["Measured at 298 K: a = 16.982 Å, b = 6.762 Å, c = 10.120 Å and β = 111.72° (Sun et al., Acta Crystallographica E, 2005; COD 2206602). The relaxed volume is 6.9% smaller. In the measured cell, the relaxed fractional coordinates put every atom but H within 0.23 Å of its measured place, and every H within 0.32 Å. A measured place of H is often rough, above all where it was found with X-rays, which hardly see H and put it too near the atom that it is bonded to. One C atom's nearest N in the measured crystal lies at 1.15 Å, and in the relaxed one those two lie 1.18 Å apart. Either the calculation or the measurement may be at fault, since published coordinates are often much less sure than the cell."], "notes_on_the_results": {"notes": ["DFT reaches this structure both by itself and after a learned potential has taken the relaxation's first steps. No distortion of lower symmetry was looked for, except any that an order of spins or orbitals brings, so the crystal may be unstable against one.", "Another state ties with parallel spins, which are shown by convention.", "The lowest orders that were compared lie within 1 meV per magnetic atom of each other, so in this method the crystal would order only below about 10 K, if at all, unless other pairs of spins couple more strongly.", "Its volume ends 7% smaller than in the measured structure from which it began. The calculation leaves out thermal and zero-point expansion.", "The strongest bonds, judged by their lengths, form separate CoC₂O₄N₂H₈S₂ and C₅H₆O₂N₂ groups, and the shortest contact between those is O–H at 1.72 Å. Between atoms other than H it is O–O at 2.70 Å.", "The formation energy is relative to ferromagnetic fcc Co (lower in r²SCAN+rVV10 than its usual form), graphite, O₂ molecules, N₂ molecules, H₂ molecules and orthorhombic S₈.", "The magnetic order is undecided, since the lowest states are too close to rank with confidence.", "The band gap runs from the top of the valence bands at Γ in the minority spin to the bottom of the conduction bands at the zone-boundary point k = (1, 0, 0) in the other. The least direct gap within one spin lies at the zone-boundary point k = (1, 0, 0). Here k is in the reciprocal axes of the conventional cell."]}, "run_times": {"relaxation_and_ground_state": ["The learned potential PET-OMat, first guess at the structure, which DFT may not use (49 atoms): 20 s on 4 vCPUs (AMD EPYC).", "r²SCAN+rVV10 single point, 15 runs: from 5 s (49 atoms, 24 k-points, light settings) to 22 s (49 atoms, 100 k-points, spin-polarised) on 16 vCPUs, summing to 3.3 min.", "r²SCAN+rVV10 relaxation, 8 runs (spin-polarised): from 10 s (49 atoms, 24 k-points, 2 steps) to 73 s (98 atoms, 50 k-points, 2 steps) on 16 vCPUs, summing to 4.6 min.", "r²SCAN+rVV10 single point with band energies, 3 runs (49 atoms, 100 k-points, spin-polarised): from 30 s (bands at 47 k-points) to 39 s (bands at 74 k-points) on 16 vCPUs (AMD EPYC), summing to 99 s.", "Together these used 2.6 vCPU-hours."]}}